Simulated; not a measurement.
{"formula": "Sr2AuBi2", "space_group": "C2/m", "property": "electric field gradients and quadrupole couplings", "method": {"name": "r²SCAN+rVV10", "program": "dft", "known_error": "These runs use's own PAW data, which differ from the ground state's."}, "notes": ["Spin–orbit coupling is left out, which can move the gradients at and beside Au and Bi. In our tests it moved some heavy elements' by next to nothing, and Bi's in Bi₂Se₃ by over half."], "caution": "Some of these results are doubtful; see the notes after them.", "values": {"sites": {"Sr1": {"Vzz_1e21_V_per_m2": -1.84, "asymmetry": 0.46, "isotope": "87Sr", "quadrupole_coupling_size_MHz": 13.6, "highest_NQR_line_MHz": 2.22}, "Sr2": {"Vzz_1e21_V_per_m2": 2.76, "asymmetry": 0.95, "isotope": "87Sr", "quadrupole_coupling_size_MHz": 20.4, "highest_NQR_line_MHz": 3.14}, "Au": {"Vzz_1e21_V_per_m2": 25.2, "asymmetry": 0.28, "isotope": "197Au", "quadrupole_coupling_size_MHz": 333, "highest_NQR_line_MHz": 169}, "Bi1": {"Vzz_1e21_V_per_m2": 53.5, "asymmetry": 0.63, "Vzz_axis": "at 70° to its shortest bond (to Au)", "isotope": "209Bi", "quadrupole_coupling_size_MHz": 545, "highest_NQR_line_MHz": 87.9}, "Bi2": {"Vzz_1e21_V_per_m2": 55.4, "asymmetry": 0.02, "Vzz_axis": "towards a neighbouring Au", "isotope": "209Bi", "quadrupole_coupling_size_MHz": 566, "highest_NQR_line_MHz": 94.3}}}, "structure": {"cell": {"a": 12.065, "b": 4.743, "c": 12.311, "beta": 116.38}, "sites": [["Sr", "4i", 0.0505, 0, 0.3816], ["Sr", "4i", 0.3314, 0, 0.8301], ["Au", "4i", 0.3858, 0, 0.1745], ["Bi", "4i", 0.103, 0, 0.9503], ["Bi", "4i", 0.3262, 0, 0.3757]], "relaxed_in": "r²SCAN+rVV10", "starting_structure": "a calculated one from the Alexandria database"}, "ground_state": {"method": "r²SCAN+rVV10", "program": "dft", "energy_above_hull_meV_per_atom": 71, "magnetic_order": "none"}, "notes_on_the_results": {"notes": ["The gradients are for atoms at rest. Vzz is the tensor's principal value of largest size. A coupling is the size of eQVzz/h, for the isotope's tabulated quadrupole moment Q (Stone, IAEA, INDC(NDS)-0833, 2021, and for Bi arXiv:2503.19488). A site's number counts its element's sites in the structure's order.", "By Löwdin's projections in the DFT code, Bi1's p orbital along the axis of Vzz holds 1.00 electrons, and the two across it 1.29 each on average; Bi2's p orbital along the axis of Vzz holds 1.16 electrons, and the two across it 1.34 each on average. These counts move charge from anions to cations, so they compare only between sites with like neighbours, and to about 0.03 electron. In our tests such counts followed large changes of a gradient, but not always those of about 10%.", "The gradient at Au is less sure than the known error says. Those of linear gold(I) were 11 to 38% too small, and those of square-planar gold(III) up to 1.9 mm/s off, most of all where the measured one is near zero.", "At Sr1, Sr2 and Au, a coarser mesh of k-points may change the gradient by up to a quarter, or by 0.04 × 10²¹ V/m² where it is small.", "Where the asymmetry is near 1, Vzz's sign and axis say little.", "The remaining notes are on the crystal's structure and ground state.", "Spin–orbit coupling takes the ground state's density of states at the Fermi level from 0.13 to 0.17 per eV per atom."]}, "run_times": {"this_property": ["r²SCAN+rVV10 single point with electric field gradients (10 atoms, 1,512 k-points): 57 s on 16 vCPUs (Intel Xeon).", "r²SCAN+rVV10 single point with electric field gradients on a coarser k-mesh as a check (10 atoms, 588 k-points): 2.2 min on 4 vCPUs (Intel Xeon).", "r²SCAN+rVV10 single point (10 atoms, 384 k-points): 27 s on 16 vCPUs (AMD EPYC).", "Together these used 31 vCPU-minutes."]}}